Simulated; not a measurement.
{"step": "CH3CHCH* → CH3CCH* + H*", "face": "Mo(321)", "about": "Part of a network of reactions for the thermal atomic layer deposition of Mo on itself. The slab was cut from the crystal at rev-vdW-DF2's lattice (a = 3.149 Å), and is 8.2 Å thick, with its lowest 45% of atoms held. It has narrow (110) terraces, between close-packed steps. In rev-vdW-DF2's tests of this slab with Cl, CO and an adatom, a finer k-mesh than the energies' moved an energy of adsorption by up to 0.02 eV (0.9%), a wider cell (where the site was the same) by 0.010 eV (0.5%), and more held layers by 0.007 eV (0.4%), where the percentages are of those energies' mean size.", "method": "Plane-wave PAW DFT in our DFT code. rev-vdW-DF2 made the structures and vibrations, from starts that learned potentials proposed, and r²SCAN+rVV10, optB88-vdW and RPBE are single points on those structures. optB88-vdW is close kin to rev-vdW-DF2, so their agreement shows little, and RPBE has no dispersion, so it binds large fragments too weakly. A star marks what is adsorbed. Each fragment is alone in its cell on a clean face, where a film that grows is crowded and rough. Energies are electronic, with no zero-point energy unless they say so. The slab is Mo66, with its lowest 30 atoms held, in a cell of 1.11 nm² by 25 Å, with a dipole correction. Its k-mesh is 2×2 shifted for structures and 3×3 for energies, which are extrapolated from a Gaussian smearing of 0.2 eV. Each energy had a search for lower electronic states. rev-vdW-DF2's also tested for a magnet, and the other methods have spin only where it found one. Wavenumbers are with the slab held still, so by the reduced mass the stretch of a bond to one of its atoms is too low, by up to about half where that atom is much the lighter. Reactants and products are each at their lowest found, and apart, from runs that aren't among those timed here. Atoms count as bonded within 1.22 times the sum of their covalent radii plus 0.1 Å, and hollows of different stacking aren't told apart.", "search": "The learned potential PET-MAD began 18 scans and 40 guesses with the bonds half made, and refined the lowest, which it also tried at 24 other places. Another learned potential climbed from 32 copies of the lowest tops. DFT tried 3 of the lowest paths, and a lower one may exist. Moves between sites and conformers are taken to be faster than the step. One calculator jumped between all these structures, which is the likely cause of any warning on its trajectory's energy.", "known_errors": ["Against 15 barriers of small molecules on Ru, Rh, Ir and NiAl, derived from measurements (three are those of functionals that match molecular beams, one of them RPBE), the mean absolute error was 0.41 eV (46% of the mean size) in rev-vdW-DF2, 0.50 (55%) in r²SCAN+rVV10, 0.35 (39%) in optB88-vdW and 0.16 (18%) in RPBE. On average rev-vdW-DF2 put the 7 from the gas 0.56 eV (77%) too low, the 5 splittings on the surface 0.29 eV (31%) too low and the 3 recombinations 0.28 eV (22%) too high. In rev-vdW-DF2, 29 differences between them of over 0.2 eV (0.87 on average) were 58% off, and 86% had the right sign. So rev-vdW-DF2 missed our pass mark (0.2 eV and 25%, with differences under 50% off and 85% right in sign). RPBE met it. Trends between faces are barely tested. No measured case had a halogen, a precursor or a large ligand, or was on Mo or a silicide.", "A random 162 steps were searched again on PET-MAD alone, about three times as hard and from another seed. In rev-vdW-DF2 its top was over 0.1 eV lower (about 14% of a typical barrier) in 24, and that much higher in 11. Only 10 of the lower ones were converged saddles that lead to the products, and those were at most 0.5 eV lower.", "As a test of the program alone, VASP made r²SCAN+rVV10 single points on the same structures for 1099 steps of smaller fragments without spin. Its barriers differed from our DFT code's by a mean 0.004 eV (0.6% of their mean size), and by at most 0.03."], "outcome": "In DFT a rough band between a minimum of the reactants and one of the products showed no saddle above both, so the top is the highest minimum on it.", "top_above_the_reactants_eV": {"rev-vdW-DF2": 0.16, "r²SCAN+rVV10": 0.18, "optB88-vdW": 0.1, "RPBE": -0.07, "range": "0.25 eV, 196% of their mean size (0.08 eV without RPBE)"}, "reaction_energy_eV": {"rev-vdW-DF2": -1.02, "r²SCAN+rVV10": -1.09, "optB88-vdW": -1.09, "RPBE": -1.27, "range": "0.25 eV, 22% of their mean size (0.07 eV without RPBE)", "signs": "agree"}, "rates": {"about": "By transition-state theory, at kT/h over the highest in free energy of the top and the two sides, with no tunnelling, diffusion or count of equivalent paths. Where two fragments meet, a constant is per site, and is to be multiplied by both coverages. The adsorbate's atoms vibrate harmonically on a rigid slab, with imaginary modes and those under 50 cm⁻¹ raised to that, which understates the entropy of what is loosely bound.", "°C": [200, 300, 400], "forward": {"rev-vdW-DF2_zero_point_change_to_the_top_eV": 0.0, "rev-vdW-DF2_prefactor_over_the_top_at_300_°C_per_s": "7.3e+13", "log10_rate_constant_per_s": {"rev-vdW-DF2": [12.0, 12.4, 12.8], "r²SCAN+rVV10": [11.8, 12.3, 12.6], "optB88-vdW": [12.6, 13.0, 13.1], "RPBE": [13.0, 13.1, 13.1], "range": [1.2, 0.8, 0.5], "range_without_RPBE": [0.8, 0.7, 0.5]}}, "backward": {"rev-vdW-DF2_zero_point_change_to_the_top_eV": 0.06, "rev-vdW-DF2_prefactor_over_the_top_at_300_°C_per_s": "2.2e+13", "log10_rate_constant_per_s": {"rev-vdW-DF2": [0.1, 2.5, 4.1], "r²SCAN+rVV10": [-0.9, 1.6, 3.4], "optB88-vdW": [-0.1, 2.3, 4.0], "RPBE": [-1.6, 0.9, 2.6], "range": [1.7, 1.6, 1.5], "range_without_RPBE": [1.0, 0.9, 0.7]}}}, "in_rev-vdW-DF2": {"apart": {"CH3CHCH*": "C to 3 Mo (×2); H to 1 Mo (×3); C to 1 Mo", "CH3CCH*": "C to 3 Mo (×2)", "H*": "H to 2 Mo"}, "along_the_path": {"before": {"eV_against_the_top_on_the_structures_mesh": 0.0, "parting_C3–H4_Å": 1.21, "bonded": "C to 3 Mo (×2); H to 1 Mo"}, "top": {"eV_against_the_top_on_the_structures_mesh": 0.0, "parting_C3–H4_Å": 1.21, "bonded": "C to 3 Mo (×2); H to 1 Mo"}, "after": {"eV_against_the_top_on_the_structures_mesh": -1.15, "parting_C3–H4_Å": 2.97, "bonded": "C to 3 Mo (×2); H to 2 Mo"}}, "at_the_top": {"bonds_to_the_slab_Å": {"C1–Mo(s)": [2.16, 2.27, 2.31], "C3–Mo(s)": [2.32, 2.37, 2.61], "H4–Mo(s)": [2.0]}, "own_bonds_Å": {"C1–H2": 1.11, "C1–C3": 1.46, "C3–H4": 1.21, "C3–C5": 1.52, "C5–H6": 1.1, "C5–H7": 1.1, "C5–H8": 1.1}, "bader_charge_e": -1.04, "bader_charges_e": {"C1": -0.69, "H2": 0.04, "C3": -0.35, "H4": -0.08, "C5": 0.03, "H6": 0.01, "H7": 0.0, "H8": 0.01}, "work_function_eV": {"clean": 4.45, "with_it": 4.16}, "d_band_centre_of_the_bonded_atoms_when_clean_eV": -0.18, "largest_move_of_a_slab_atom_Å": 0.09, "wavenumbers_cm-1": "19i 154 162 237 268 353 400 498 668 860 938 962 1046 1082 1114 1266 1339 1418 1422 1772 2864 2916 2986 3010", "structure_Å": "C1 0.00 0.00 1.24; H2 -0.47 0.43 2.15; C3 0.05 -1.46 1.22; H4 1.18 -1.89 1.19; C5 -0.64 -2.23 2.34; H6 -0.59 -3.31 2.16; H7 -0.17 -2.01 3.32; H8 -1.70 -1.94 2.39; Mo(s) -1.03 -0.66 -0.67; Mo(s) 1.96 -0.14 0.03; Mo(s) -0.06 1.79 0.04; Mo(s) 0.95 -2.55 -0.68"}}, "notes": ["Another path has a saddle in rev-vdW-DF2, at +0.19 eV from this top.", "In RPBE the top lies below the reactants or the products, so the barrier is only the rise to the higher of those."], "run_times": ["a search for a fragment's poses with the learned potential PET-MAD (74 atoms): 346 s on 16 vCPUs (Intel Xeon).", "a search for a step's saddles with the learned potential PET-MAD (74 atoms): 508 s on 16 vCPUs (Intel Xeon).", "rev-vdW-DF2 search for a saddle and its ends in our DFT code, with the learned potential PET-MAD choosing the steps, 2 runs (74 atoms): 100 to 1,454 s each on 16 vCPUs (AMD EPYC).", "rev-vdW-DF2 relaxation of a slab in our DFT code (66 atoms): 29 s on 16 vCPUs (AMD EPYC).", "rev-vdW-DF2 single point on a slab in our DFT code, with a search for lower electronic states, 3 runs (66 to 74 atoms): 16 to 372 s each on 16 vCPUs (AMD EPYC).", "r²SCAN+rVV10 single point on a slab in our DFT code, with a search for lower electronic states, 2 runs (66 to 74 atoms): 117 to 162 s each on 16 vCPUs (AMD EPYC).", "optB88-vdW single point on a slab in our DFT code, with a search for lower electronic states, 2 runs (66 to 74 atoms): 36 to 60 s each on 16 vCPUs (AMD EPYC).", "RPBE single point on a slab in our DFT code, with a search for lower electronic states, 2 runs (66 to 74 atoms): 34 to 53 s each on 16 vCPUs (AMD EPYC, Intel Xeon).", "searches for saddles and their ends with a learned potential, and not DFT (74 atoms): 21 s on one shared H100.", "rev-vdW-DF2 force constants of an adsorbate by finite differences in our DFT code, 2 runs (74 atoms): 1,249 to 1,549 s each on 16 vCPUs (Intel Xeon)."]}